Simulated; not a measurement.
{"formula": "C17H13F5N2O2", "space_group": "P-1", "property": "orbital make-up of the electronic states", "method": {"name": "r²SCAN+rVV10, with Löwdin's projections of the states", "program": "our DFT code", "known_error": "In our tests on 61 crystals, our DFT code and VASP agreed within 0.05 eV on a centre and 1 point on a share nine times in ten, but another choice of orbitals often changes a share by 10 to 60% of itself, and typically moves a centre by 0.1 eV, or by 0.3 for an early metal's d and 0.7 for a metal's p."}, "notes": ["Our DFT code projects the states on free atoms' orbitals, made orthogonal by Löwdin's method, and our own script averages over energy, so counts and shares are approximate.", "A shell's centre is the mean energy of the middle 80% of its filled states, over all its element's atoms, and its marks are the means around their 10% and 90% points. Its count includes its share of the bonds, so a formally empty shell has one too.", "Energies are from the valence-band top, and states are counted down to −12 eV. A shell may have gaps between its marks, so its centre is a mean and needn't be a level. Weight in a distant band can pull a mark far out, and the centre too.", "The shares of the highest filled and the lowest empty state are means over any states that are degenerate with them. Those within 0.3 eV can differ, since a flatter band nearby can outweigh that state.", "The rest of the states lies in shells that aren't named, such as most elements' outer s, or in no orbital, as between the atoms.", "The remaining notes are on the crystal's structure and ground state.", "In a crystal of molecules, the gap in r²SCAN+rVV10 was typically 35 to 45% narrower than by G₀W₀ in our tests."], "caution": "Some of these results are doubtful; see the notes after them.", "structure": {"cell": {"a": 6.079, "b": 7.12, "c": 16.981, "alpha": 85.08, "beta": 81.52, "gamma": 86.39}, "sites": [["C", "2i", 0.0007, 0.3802, 0.1326], ["C", "2i", 0.0042, 0.8647, 0.0974], ["C", "2i", 0.0338, 0.7728, 0.3837], ["C", "2i", 0.0427, 0.333, 0.2709], ["C", "2i", 0.0592, 0.827, 0.2358], ["C", "2i", 0.0791, 0.1256, 0.8225], ["C", "2i", 0.0864, 0.6065, 0.7879], ["C", "2i", 0.1166, 0.1789, 0.541], ["C", "2i", 0.2165, 0.3066, 0.113], ["C", "2i", 0.2258, 0.8069, 0.0743], ["C", "2i", 0.2608, 0.2595, 0.2535], ["C", "2i", 0.2814, 0.7675, 0.2134], ["C", "2i", 0.329, 0.2889, 0.5266], ["C", "2i", 0.3427, 0.2471, 0.1729], ["C", "2i", 0.362, 0.7579, 0.1327], ["C", "2i", 0.4004, 0.1918, 0.3172], ["C", "2i", 0.4786, 0.2381, 0.4506], ["H", "2i", 0.0217, 0.2123, 0.4915], ["H", "2i", 0.1056, 0.0991, 0.9471], ["H", "2i", 0.1882, 0.0785, 0.6787], ["H", "2i", 0.1609, 0.0276, 0.5442], ["H", "2i", 0.2512, 0.0809, 0.804], ["H", "2i", 0.2837, 0.4402, 0.5221], ["H", "2i", 0.2914, 0.7984, 0.0118], ["H", "2i", 0.2933, 0.425, 0.3778], ["H", "2i", 0.3892, 0.733, 0.2582], ["H", "2i", 0.4246, 0.2607, 0.5765], ["H", "2i", 0.3612, 0.6978, 0.5531], ["H", "2i", 0.4881, 0.914, 0.5496], ["H", "2i", 0.5345, 0.7114, 0.1155], ["O", "2i", 0.2043, 0.6702, 0.3861], ["O", "2i", 0.4749, 0.9517, 0.6893], ["N", "2i", 0.0375, 0.1517, 0.6846], ["N", "2i", 0.3748, 0.2954, 0.3803], ["F", "2i", 0.0543, 0.6542, 0.6534], ["F", "2i", 0.1213, 0.5623, 0.9242], ["F", "2i", 0.2926, 0.5336, 0.7683], ["F", "2i", 0.3033, 0.2974, 0.0367], ["F", "2i", 0.449, 0.8168, 0.8501]], "relaxed_in": "r²SCAN+rVV10", "starting_structure": "a measured one from the Crystallography Open Database"}, "values": {"filled_shells": {"C 2p": {"electrons_per_atom": 2.6, "centre_eV": -5.2, "lower_mark_eV": -9.6, "upper_mark_eV": -1.0}, "H 1s": {"electrons_per_atom": 0.7, "centre_eV": -5.65, "lower_mark_eV": -9.9, "upper_mark_eV": -2.9}, "O 2p": {"electrons_per_atom": 4.7, "centre_eV": -3.19, "lower_mark_eV": -6.9, "upper_mark_eV": -0.8}, "N 2p": {"electrons_per_atom": 3.7, "centre_eV": -5.65, "lower_mark_eV": -10.3, "upper_mark_eV": -0.8}, "F 2p": {"electrons_per_atom": 5.2, "centre_eV": -6.58, "lower_mark_eV": -9.6, "upper_mark_eV": -3.8}}, "shares_within_0.3_eV_of_the_valence_band_top_percent": {"C 2p": 70, "N 2p": 19, "O 2p": 9, "F 2p": 1, "the rest": 1}, "shares_within_0.3_eV_of_the_conduction_band_bottom_percent": {"C 2p": 75, "O 2p": 8, "N 2p": 7, "F 2p": 5, "H 1s": 1, "the rest": 4}, "shares_of_the_highest_filled_state_percent": {"C 2p": 69, "N 2p": 19, "O 2p": 10, "F 2p": 1, "the rest": 1}, "shares_of_the_lowest_empty_state_percent": {"C 2p": 74, "O 2p": 8, "N 2p": 7, "F 2p": 5, "H 1s": 1, "the rest": 4}}, "ground_state": {"method": "r²SCAN+rVV10", "program": "our DFT code", "energy_above_hull_meV_per_atom": 311, "magnetic_order": "none"}, "notes_on_the_results": {"notes": ["What a shell has below the lowest energy that is counted, as in the 2s bands of N, O and F, is left out, so its count can be short. That limit may run through a band here, so the marks and centres of N 2p may depend on it.", "The remaining notes are on the crystal's structure and ground state.", "Its volume ends 9% smaller than in the measured structure from which it began. The calculation leaves out thermal and zero-point expansion."]}, "run_times": {"this_property": ["Our DFT code, r²SCAN+rVV10 single point with density of states (78 atoms, 48 k-points, 288-point k-mesh for the density of states): 4.5 min on 16 vCPUs (Intel Xeon)."]}}